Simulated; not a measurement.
{"formula": "Sr2MnIrO6", "space_group": "I4/m", "property": "electric field gradients and quadrupole couplings", "method": {"name": "r²SCAN+U (U = 1.7 eV on Mn)", "program": "our DFT code", "known_error": "In our tests on 74 crystals, none a known magnet or with a U, 83 quadrupole couplings lay typically 10% from the measured ones, but small ones can be far off, and in four salts with nearly degenerate d orbitals Fe's Mössbauer splittings were mostly 1.6 to 3 times too large."}, "notes": ["The gradients are for atoms at rest. Vzz is the tensor's principal value of largest size. A coupling is the size of eQVzz/h, for the isotope's tabulated quadrupole moment Q (Stone, IAEA, INDC(NDS)-0833, 2021). A site's number counts its element's sites in the structure's order. The gradients are calculated with harder PAW data than usual, which can change the gradients at elements other than Ir by about a tenth.", "Spin–orbit coupling is left out, which can move the gradients at and beside Ir. In our tests it moved some heavy elements' by next to nothing, and Bi's in Bi₂Se₃ by over half.", "The gradient at Ir is less sure than the known error says. In our repeats of gradients over 0.3 × 10²¹ V/m² that passed our other checks, our DFT code's and VASP's sizes differed by over a quarter at 17 of 48 sites of Ni and 12 of 44 of Ir, against 4% of all others.", "The gradients are those of the magnetic state, whose order, uneven filling of the orbitals or slight distortion can give a site a gradient or an asymmetry that the structure's symmetry forbids. Where it makes a site's atoms differ, the largest is given. An NQR line leaves out the hyperfine field of that order, which would split it.", "The remaining notes are on the crystal's structure and ground state.", "The magnetic orders were compared without spin–orbit coupling, which is strong on Ir, and can change which is lowest.", "r²SCAN+U can choose the wrong magnetic order, or give one to a crystal that really has none."], "caution": "Some of these results are doubtful; see the notes after them.", "structure": {"cell": {"a": 5.408, "c": 8.318}, "sites": [["Sr", "4d", 0, 0.5, 0.25], ["Mn", "2a", 0, 0, 0], ["Ir", "2b", 0, 0, 0.5], ["O", "4e", 0, 0, 0.2664], ["O", "8h", 0.1954, 0.2981, 0]], "relaxed_in": "r²SCAN+U (U = 1.7 eV on Mn)", "starting_structure": "a calculated one from the Alexandria database"}, "values": {"sites": {"Sr": {"Vzz_1e21_V_per_m2": -5.16, "asymmetry": 0.0, "isotope": "87Sr", "quadrupole_coupling_size_MHz": 38.0, "highest_NQR_line_MHz": 6.34}, "Mn": {"Vzz_1e21_V_per_m2": -1.42, "asymmetry": 0.0, "isotope": "55Mn", "quadrupole_coupling_size_MHz": 11.3, "highest_NQR_line_MHz": 3.4}, "O1": {"Vzz_1e21_V_per_m2": 8.19, "asymmetry": 0.0, "isotope": "17O", "quadrupole_coupling_size_MHz": 5.07, "highest_NQR_line_MHz": 1.52}, "O2": {"Vzz_1e21_V_per_m2": 10.6, "asymmetry": 0.29, "isotope": "17O", "quadrupole_coupling_size_MHz": 6.56, "highest_NQR_line_MHz": 1.93}}}, "ground_state": {"method": "r²SCAN+U", "program": "our DFT code", "energy_above_hull_meV_per_atom": 19, "magnetic_order": "antiferromagnetic", "kind_of_order_is_decided_in_this_method": false}, "notes_on_the_results": {"notes": ["By Löwdin's projections, Ir's d orbitals hold 6.76 electrons, and dxy + dx²−y² − (dxz + dyz)/2 − dz² is +0.25, with z along the axis of Vzz. These counts move charge from anions to cations, so they compare only between sites with like neighbours, and to about 0.03 electron. A positive imbalance makes Vzz more positive, but uneven p orbitals, which aren't counted, often outweigh it.", "At Sr, Mn, O1 and O2, a coarser mesh of k-points may change the gradient by up to a quarter, or by 0.04 × 10²¹ V/m² where it is small.", "The remaining notes are on the crystal's structure and ground state.", "The Mn and Ir ions lie on a symmetry axis and, by a rough count from the net moment, may have their d level partly filled. Uniform strains that split it led to no clearly lower state, but no run started from a Jahn–Teller distortion that alternates from ion to ion. So r²SCAN+U could have missed a gap that needs such a distortion, or an order of the orbitals or charges.", "The electrons with a U may settle in several states, and this is the lowest that a search found in this cell.", "The crystal comes out as a metal with its U, which suits insulators: a U favours moments, and an order of charges or orbitals that would open a gap can be missed."]}, "run_times": {"this_property": ["Our DFT code, r²SCAN+U single point with electric field gradients, 2 runs (20 atoms, spin-polarised, 800 eV cutoff): 51 s (392 k-points) and 90 s (810 k-points) on 16 vCPUs (AMD EPYC).", "Our DFT code, r²SCAN+U single point (20 atoms, 392 k-points, spin-polarised): 29 s on 16 vCPUs (AMD EPYC).", "Together these used 45 vCPU-minutes."]}}